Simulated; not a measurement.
{"formula": "LiMnIO6", "space_group": "P312", "property": "relaxed structure and formation energy", "method": {"name": "r²SCAN", "program": "dft", "known_error": "On oxides and halides in our tests, it missed measured formation enthalpies by 0.07 eV per atom and volumes by 1% on average. Its competing phases and elements may have used any of our builds. Put on one zero, their energies agreed within 0.13 meV per atom in nine of ten, but about one magnetic run in fifty ended in another state."}, "notes": ["A learned potential took the relaxation's first steps, and DFT finished it. No distortion of lower symmetry was looked for, except any that an order of spins or orbitals brings, so the crystal may be unstable against one.", "The values with spin–orbit coupling rest on a further run, with no atom moved and the spins started along c. All the others leave it out.", "The hull is built from a list of measured and predicted phases of these elements, in the same method. Most of those were relaxed by a learned potential and then loosely by DFT, which in a few left the potential's cell as it was.", "In our tests the cohesive energies of 22 transition metals missed by 0.4 eV per atom on average, and a compound carries its elements' errors in proportion.", "Our list of phases has no other structure of this formula, so none was compared.", "Its gap is called direct or indirect in the zone of the magnetic cell, which is twice as large as the crystal's primitive cell and folds its bands.", "r²SCAN can choose the wrong magnetic order, or give one to a crystal that really has none."], "caution": "Some of these results are doubtful; see the notes after them.", "values": {"formation_energy_eV_per_atom": -1.211, "energy_above_hull_meV_per_atom": 18, "cohesive_energy_eV_per_atom": 3.78, "band_gap_eV": 2.38, "gap_is_direct": false, "least_direct_gap_eV": 2.63, "density_g_per_cm3": 4.72, "volume_Å3_per_atom": 11.14, "magnetic_order": "antiferromagnetic", "kind_of_order_is_decided_in_this_method": true, "net_moment_μB_per_formula_unit": 0.0, "formation_energy_with_spin_orbit_eV_per_atom": -1.201, "band_gap_with_spin_orbit_eV": 2.38, "dimensions_of_bonding": 3, "is_polar": false, "nearest_neighbours_Å": {"I–O": 1.89, "Mn–O": 1.9, "Li–O": 2.24}, "neighbours": {"Li": "6 O at 2.24 Å [LiO₆ octahedron]", "Mn": "6 O at 1.90 Å [MnO₆ octahedron, angles 81 to 94°]", "I": "6 O at 1.89 Å [IO₆ octahedron, angles 82 to 94°]", "O": "1 I at 1.89 Å, 1 Mn at 1.90 Å (I–O–Mn 98°) and 1 Li at 2.24 Å"}, "shortest_distances_of_other_pairs_Å": {"Li–Mn": 3.71}, "lowest_mixture_of_other_formulas": [{"formula": "LiIO3", "space_group": "P4_2/n", "share_of_atoms": 0.556, "formation_energy_eV_per_atom": -1.0, "structure_is_from": "the Materials Project"}, {"formula": "MnO2", "space_group": "P4_2/mnm", "share_of_atoms": 0.333, "formation_energy_eV_per_atom": -2.008, "structure_is_from": "the Materials Project"}, {"formula": "O2", "space_group": "C2/m", "share_of_atoms": 0.111, "formation_energy_eV_per_atom": -0.028, "structure_is_from": "the Materials Project"}], "energy_above_that_mixture_meV_per_atom": 18}, "structure": {"cell": {"a": 4.964, "c": 4.699}, "sites": [["Li", "1a", 0, 0, 0], ["Mn", "1d", "1/3", "2/3", 0.5], ["I", "1f", "2/3", "1/3", 0.5], ["O", "6l", 0.3666, 0.0014, 0.7213]], "relaxed_in": "r²SCAN", "before_relaxation": {"source": "a calculated one, made by putting other elements into a structure from the Materials Project or the Crystallography Open Database and relaxing it with the learned potential PET-OMat", "space_group": "P312", "cell": {"a": 5.041, "c": 4.809}, "sites": [["Li", "1a", 0, 0, 0], ["Mn", "1d", "1/3", "2/3", 0.5], ["I", "1f", "2/3", "1/3", 0.5], ["O", "6l", 0.3677, 0.003, 0.7203]]}}, "notes_on_the_results": {"notes": ["Through its 6 O, Li shares corners with 6 Mn and 6 I. Through its 6 O, Mn shares edges with 3 I, and corners with 6 Li. Through its 6 O, I shares edges with 3 Mn, and corners with 6 Li.", "The formation energy is relative to bcc Li, antiferromagnetic δ-Mn (lower in r²SCAN than its usual form), solid I₂ and O₂ molecules.", "Without a U, the gap in r²SCAN of a compound with moments on an open d shell can be several times too narrow."]}, "run_times": {"relaxation_and_ground_state": ["r²SCAN single point, 9 runs: from 4 s (9 atoms, 80 k-points, light settings) to 18 s (9 atoms, 8×8×8 k-mesh, spin-polarised) on 4 vCPUs, summing to 90 s.", "r²SCAN single point, 3 runs (spin-polarised): from 7 s (36 atoms, 32 k-points, light settings) to 18 s (18 atoms, 256 k-points) on 16 vCPUs, summing to 33 s.", "r²SCAN relaxation (9 atoms, 96 k-points, spin-polarised, 6 steps): 14 s on 4 vCPUs (Intel Xeon).", "r²SCAN single point with band energies, 3 runs (18 atoms, 256 k-points, spin-polarised): from 18 s (bands at 25 k-points) to 35 s (bands at 17 k-points) on 16 vCPUs, summing to 79 s.", "r²SCAN single point with band energies (18 atoms, 32 k-points, bands at 12 k-points, spin-polarised): 18 s on 4 vCPUs (Intel Xeon).", "r²SCAN+SOC single point with band energies (18 atoms, 32 k-points, bands at 12 k-points): 10 s on 16 vCPUs (AMD EPYC).", "Together these used 41 vCPU-minutes."]}}